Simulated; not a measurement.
{"formula": "BiCuTe2", "space_group": "Pnma", "property": "band gap", "method": {"name": "HSE06, without phonons or spin–orbit coupling, but for the values that name the coupling", "program": "dft", "known_error": "In our tests on 56 compounds of Tl, Pb or Bi, HSE06 without spin–orbit coupling missed the measured gap by 0.5 eV on average, and was usually too wide."}, "notes": ["HSE06's band edges were sought on its k-mesh, at points where the ground state's bands lie at or near their edges, and where its own levels pointed to a narrower gap. So a place that symmetry doesn't fix is usually taken from those bands, and is only rough.", "The change that spin–orbit coupling makes to the gap is from HSE06 made self-consistent with it.", "The gap with the coupling is the one to compare with measurement.", "In our tests on 16 gaps under 4 eV, HSE06 with the coupling was 0.2 eV narrower than measured on average, and it can be 1 eV narrower in an ionic crystal.", "Coordinates of k are in the reciprocal axes of the conventional cell.", "The remaining notes are on the crystal's structure and ground state.", "The ground state's band edges weren't searched for again with spin–orbit coupling, so its gap with that may be too wide. The ground state's two gaps alone don't show whether spin–orbit coupling has inverted the bands."], "caution": "Some of these results are doubtful; see the notes after them.", "structure": {"cell": {"a": 6.949, "b": 4.354, "c": 15.689}, "sites": [["Bi", "4c", 0.224, 0.25, 0.0514], ["Cu", "4c", 0.2605, 0.25, 0.827], ["Te", "4c", 0.127, 0.25, 0.3981], ["Te", "4c", 0.3939, 0.25, 0.6741]], "relaxed_in": "r²SCAN+rVV10", "starting_structure": "a calculated one, made by putting other elements into a structure from the Materials Project or the Crystallography Open Database and relaxing it with the learned potential PET-OMat"}, "values": {"band_gap_eV": 0.71, "gap_type": "indirect", "valence_top_at": "near k = (0, 0, 0.39)", "conduction_bottom_at": "near k = (0.5, 0.42, 0.5)", "least_direct_gap_eV": 1.09, "least_direct_gap_at": "near k = (0.25, 0, 0)", "band_gap_with_spin_orbit_eV": 0.42, "least_direct_gap_with_spin_orbit_eV": 0.53}, "ground_state": {"method": "r²SCAN+rVV10", "program": "dft", "energy_above_hull_meV_per_atom": 50, "band_gap_eV": 0.36, "band_gap_with_spin_orbit_eV": 0.15, "magnetic_order": "none"}, "notes_on_the_results": {"notes": ["In so narrow a gap the coupling may have inverted the bands, which this calculation doesn't check.", "The remaining notes are on the crystal's structure and ground state.", "Learned potentials relaxed some other structures of this formula and put them higher, and DFT didn't calculate them, so one may still be lower."]}, "run_times": {"this_property": ["HSE06 single point with band energies, 2 runs (16 atoms, 30 k-points, bands at 8 k-points): 25 to 34 s each on 32 vCPUs (AMD EPYC).", "HSE06 single point with band energies (16 atoms, 8 k-points, bands at 7 k-points): 23 s on 16 vCPUs (AMD EPYC).", "HSE06 single point, 2 runs (16 atoms, 30 k-points): 22 to 37 s each on 32 vCPUs.", "HSE06 single point (16 atoms, 8 k-points): 13 s on 16 vCPUs (Intel Xeon 6975P-C).", "HSE06+SOC single point with band energies, 5 runs (16 atoms, 30 k-points): from 4.4 min (bands at 7 k-points) to 6.8 min (bands at 14 k-points) on 32 vCPUs, summing to 29 min.", "Together these used 17 vCPU-hours."]}}